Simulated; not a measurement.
{"formula": "SrCrReO6", "space_group": "P312", "property": "effective masses", "method": {"name": "r²SCAN+U without spin–orbit coupling or phonons, as the bare bands' conductivity masses, averaged over each edge's carriers at 300 K", "program": "The DFT code and BoltzTraP2 26.3.1"}, "notes": ["A carrier's mass is the harmonic mean over directions.", "The distance to the next band is the least at one k-point, among the states within 0.1 eV of the edge.", "The masses are averaged over magnetic domains.", "Spin–orbit coupling on its heavy atoms can change the masses markedly.", "The moments are held in their order, which a real crystal may have lost at 300 K. Another order, even of nearly the same energy, can halve or double a heavy mass.", "The magnetic cell is 4 times as large as the crystal's primitive cell. That folds the bands, so the next band can be the same one, brought from another wavevector.", "These masses can depend strongly on the U, and with the same U two codes differed by a quarter in one of our tests. Real carriers in such a crystal may hop as small polarons, which are left out.", "The remaining notes are on the crystal's structure and ground state.", "In our tests on oxides, the gap in r²SCAN with a U missed measured ones by 0.5 eV on average, and was about as often too wide as too narrow.", "r²SCAN+U can choose the wrong magnetic order, or give one to a crystal that really has none."], "caution": "Some of these results are doubtful; see the notes after them.", "structure": {"cell": {"a": 5.142, "c": 5.306}, "sites": [["Sr", "1a", 0, 0, 0], ["Cr", "1d", "1/3", "2/3", 0.5], ["Re", "1f", "2/3", "1/3", 0.5], ["O", "6l", 0.3885, 0.0136, 0.6996]], "relaxed_in": "r²SCAN+U (U = 1 eV on Cr)", "starting_structure": "a calculated one from the Open Quantum Materials Database"}, "values": {"electron_mass_mₑ": 2.4, "electron_masses_by_direction_mₑ": {"in the ab plane": 3.3, "along c": 1.6}, "electron_density_of_states_mass_mₑ": 2.3, "effective_density_of_conduction_states_at_300_K_per_cm3": 8.6e+19, "distance_to_the_next_conduction_band_of_its_spin_eV": 0.13, "hole_mass_mₑ": 6.3, "hole_masses_by_direction_mₑ": {"in the ab plane": 4.5, "along c": 30}, "hole_density_of_states_mass_mₑ": 9.0, "effective_density_of_valence_states_at_300_K_per_cm3": 6.8e+20, "distance_to_the_next_valence_band_of_its_spin_eV": 0.01}, "ground_state": {"method": "r²SCAN+U", "program": "dft", "energy_above_hull_meV_per_atom": 43, "magnetic_order": "antiferromagnetic"}, "notes_on_the_results": {"notes": ["The gap of these bands, 1.41 eV, is well under HSE06's, 2.49, but HSE06 can overstate the gaps of such compounds, so either may be the nearer."], "on_the_method": {"known_error": "We have no test on magnets or on bands as narrow as its holes', whose masses depend strongly on the functional and the U, and whose real carriers often hop as small polarons."}}, "run_times": {"this_property": ["r²SCAN+U single point with band energies, 6 runs (36 atoms, 128 k-points, spin-polarised): from 43 s (bands at 24 k-points) to 7.9 min (bands at 271 k-points) on 16 vCPUs, summing to 21 min.", "BoltzTraP2, band interpolation and Boltzmann transport (36 atoms, 22 bands, 301 irreducible k-points): 7 s on 4 vCPUs (Intel Xeon).", "Together these used 5.7 vCPU-hours."]}}